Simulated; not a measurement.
{"series": "A molecule breaks one of a surface atom's bonds (the etchant: HF; the surface: Ge(111), with one H on each top Ge atom; the site: 1; the bond: to *Ge (a back bond); the atom's end groups: HF₂; the atom's bonds to the solid: 1; the added atom: Si)", "what_changes": "the proton's relay", "about": "These values are gathered from the members' own records, and the series may have further members that aren't given here. A pair of members is compared in the methods that have both. The methods disagree on it if two put it in opposite orders, each by more than any stated margin, and it's otherwise too close to tell if one is within that margin. Signs are counted likewise. A percentage is null where the mean size is within the margin. Agreement between methods doesn't show that they're right.", "quantities": [{"quantity": "the barrier from the lowest earlier minimum on the surface to the saddle, in eV", "methods_and_checks": ["Plane-wave PAW DFT on slabs in VASP 6.6.1, with no zero-point terms. A learned potential proposed the structures, r²SCAN+rVV10 converged them, and any other method is a single point on those. Where 17 saddles from the same search were set against experiments, mostly for small molecules on silicon and metals, r²SCAN+rVV10's energy from the gas was off by 0.38 eV on average (70% of their mean size), and too low in 16. Against seven measured activation energies of eliminations from silanes, halodisilanes and germanes in the gas, r²SCAN+rVV10 with zero-point terms was off by 0.18 eV on average (8%), and missed our mark on the changes between like reactions (0.28 eV off, or about 100% of their mean size). On those molecules ωB97M-V (7%) and CCSD(T) (5%) met our marks. The highest step of one atom's removal didn't predict the measured activation energies of eight whole etches of Si and SiO₂, and missed our mark. Three of those, all by halogens or their atoms, had a stage for which no path to a stable product was found, and the other five were off by 0.8 eV on average (about 80%). These checks, and any counts of repeated searches, are from calculations in our DFT code, another code. The quickest 26 of 28 steps that were searched afresh in both codes had the same sort of outcome, though in one a search found only a part of the path. Their r²SCAN+rVV10 barriers and other energies differed by a mean 0.018 eV (under 2%), and by at most 0.05 eV but for two reaction energies (0.13 and 0.28 eV), whose searches probably found different products. The other 2 weren't compared. RPBE has no dispersion term, so can put a state that dispersion binds, as it does a large adsorbed molecule, far too high. The methods' agreement is therefore also counted without it. A value “on a cluster” is a hybrid's on the slab, corrected to the named method on a cluster that is cut from it, and so isn't independent of that hybrid's."]}, {"quantity": "the largest rise on the whole way from the reactants to the products, any desorption included, in eV", "methods_and_checks": ["Plane-wave PAW DFT on slabs in VASP 6.6.1, with no zero-point terms. A learned potential proposed the structures, r²SCAN+rVV10 converged them, and any other method is a single point on those. Where 17 saddles from the same search were set against experiments, mostly for small molecules on silicon and metals, r²SCAN+rVV10's energy from the gas was off by 0.38 eV on average (70% of their mean size), and too low in 16. Against seven measured activation energies of eliminations from silanes, halodisilanes and germanes in the gas, r²SCAN+rVV10 with zero-point terms was off by 0.18 eV on average (8%), and missed our mark on the changes between like reactions (0.28 eV off, or about 100% of their mean size). On those molecules ωB97M-V (7%) and CCSD(T) (5%) met our marks. The highest step of one atom's removal didn't predict the measured activation energies of eight whole etches of Si and SiO₂, and missed our mark. Three of those, all by halogens or their atoms, had a stage for which no path to a stable product was found, and the other five were off by 0.8 eV on average (about 80%). These checks, and any counts of repeated searches, are from calculations in our DFT code, another code. The quickest 26 of 28 steps that were searched afresh in both codes had the same sort of outcome, though in one a search found only a part of the path. Their r²SCAN+rVV10 barriers and other energies differed by a mean 0.018 eV (under 2%), and by at most 0.05 eV but for two reaction energies (0.13 and 0.28 eV), whose searches probably found different products. The other 2 weren't compared. RPBE has no dispersion term, so can put a state that dispersion binds, as it does a large adsorbed molecule, far too high. The methods' agreement is therefore also counted without it. A value “on a cluster” is a hybrid's on the slab, corrected to the named method on a cluster that is cut from it, and so isn't independent of that hybrid's."]}, {"quantity": "the saddle's energy from the gas, in eV"}, {"quantity": "the adsorption energy, in eV", "methods_and_checks": ["Plane-wave PAW DFT on slabs in VASP 6.6.1, with no zero-point terms. A learned potential proposed the structures, r²SCAN+rVV10 converged them, and any other method is a single point on those. Where 17 saddles from the same search were set against experiments, mostly for small molecules on silicon and metals, r²SCAN+rVV10's energy from the gas was off by 0.38 eV on average (70% of their mean size), and too low in 16. Against seven measured activation energies of eliminations from silanes, halodisilanes and germanes in the gas, r²SCAN+rVV10 with zero-point terms was off by 0.18 eV on average (8%), and missed our mark on the changes between like reactions (0.28 eV off, or about 100% of their mean size). On those molecules ωB97M-V (7%) and CCSD(T) (5%) met our marks. The highest step of one atom's removal didn't predict the measured activation energies of eight whole etches of Si and SiO₂, and missed our mark. Three of those, all by halogens or their atoms, had a stage for which no path to a stable product was found, and the other five were off by 0.8 eV on average (about 80%). These checks, and any counts of repeated searches, are from calculations in our DFT code, another code. The quickest 26 of 28 steps that were searched afresh in both codes had the same sort of outcome, though in one a search found only a part of the path. Their r²SCAN+rVV10 barriers and other energies differed by a mean 0.018 eV (under 2%), and by at most 0.05 eV but for two reaction energies (0.13 and 0.28 eV), whose searches probably found different products. The other 2 weren't compared. RPBE has no dispersion term, so can put a state that dispersion binds, as it does a large adsorbed molecule, far too high. The methods' agreement is therefore also counted without it. A value “on a cluster” is a hybrid's on the slab, corrected to the named method on a cluster that is cut from it, and so isn't independent of that hybrid's."], "members": [{"member": "H₂O", "note": "Its own record lists a doubt.", "r²SCAN+rVV10": -0.86, "HSE06-D3(BJ)": -0.7, "rev-vdW-DF2": -0.74, "RPBE": -0.12, "ωB97M-V on a cluster": -0.73}, {"member": "none", "r²SCAN+rVV10": -0.27, "CCSD(T) on a cluster": -0.21, "HSE06-D3(BJ)": -0.23, "rev-vdW-DF2": -0.23, "RPBE": -0.01, "ωB97M-V on a cluster": -0.22}], "agreement": {"margin": 0.03, "all methods but RPBE and ωB97M-V on a cluster and CCSD(T) on a cluster": {"on_each_member's_sign": {"agree": 2, "disagree": 0}, "on_each_pair's_order": {"agree": 1, "disagree": 0}}, "all methods": {"on_each_member's_sign": {"agree": 1, "disagree": 0, "too_close_to_tell": 1}, "on_each_pair's_order": {"agree": 1, "disagree": 0}}, "HSE06-D3(BJ) against r²SCAN+rVV10": {"on_each_member's_sign": {"agree": 2, "disagree": 0}, "on_each_pair's_order": {"agree": 1, "disagree": 0}, "mean_difference": 0.1, "mean_absolute_difference_as_percent_of_the_mean_size": 17.7, "mean_absolute_difference_in_changes_between_members_as_percent_of_their_mean_size": 20.3}, "rev-vdW-DF2 against r²SCAN+rVV10": {"on_each_member's_sign": {"agree": 2, "disagree": 0}, "on_each_pair's_order": {"agree": 1, "disagree": 0}, "mean_difference": 0.08, "mean_absolute_difference_as_percent_of_the_mean_size": 14.2, "mean_absolute_difference_in_changes_between_members_as_percent_of_their_mean_size": 13.6}, "RPBE against r²SCAN+rVV10": {"on_each_member's_sign": {"agree": 1, "disagree": 0, "too_close_to_tell": 1}, "on_each_pair's_order": {"agree": 1, "disagree": 0}, "mean_difference": 0.5, "mean_absolute_difference_as_percent_of_the_mean_size": 88.5, "mean_absolute_difference_in_changes_between_members_as_percent_of_their_mean_size": 81.4}, "ωB97M-V on a cluster against r²SCAN+rVV10": {"on_each_member's_sign": {"agree": 2, "disagree": 0}, "on_each_pair's_order": {"agree": 1, "disagree": 0}, "mean_difference": 0.09, "mean_absolute_difference_as_percent_of_the_mean_size": 15.9, "mean_absolute_difference_in_changes_between_members_as_percent_of_their_mean_size": 13.6}}}, {"quantity": "the reaction energy, in eV", "methods_and_checks": ["Plane-wave PAW DFT on slabs in VASP 6.6.1, with no zero-point terms. A learned potential proposed the structures, r²SCAN+rVV10 converged them, and any other method is a single point on those. Where 17 saddles from the same search were set against experiments, mostly for small molecules on silicon and metals, r²SCAN+rVV10's energy from the gas was off by 0.38 eV on average (70% of their mean size), and too low in 16. Against seven measured activation energies of eliminations from silanes, halodisilanes and germanes in the gas, r²SCAN+rVV10 with zero-point terms was off by 0.18 eV on average (8%), and missed our mark on the changes between like reactions (0.28 eV off, or about 100% of their mean size). On those molecules ωB97M-V (7%) and CCSD(T) (5%) met our marks. The highest step of one atom's removal didn't predict the measured activation energies of eight whole etches of Si and SiO₂, and missed our mark. Three of those, all by halogens or their atoms, had a stage for which no path to a stable product was found, and the other five were off by 0.8 eV on average (about 80%). These checks, and any counts of repeated searches, are from calculations in our DFT code, another code. The quickest 26 of 28 steps that were searched afresh in both codes had the same sort of outcome, though in one a search found only a part of the path. Their r²SCAN+rVV10 barriers and other energies differed by a mean 0.018 eV (under 2%), and by at most 0.05 eV but for two reaction energies (0.13 and 0.28 eV), whose searches probably found different products. The other 2 weren't compared. RPBE has no dispersion term, so can put a state that dispersion binds, as it does a large adsorbed molecule, far too high. The methods' agreement is therefore also counted without it. A value “on a cluster” is a hybrid's on the slab, corrected to the named method on a cluster that is cut from it, and so isn't independent of that hybrid's. A relay comes back unchanged, so it can't change this energy. Any differences here only show which forms of the surface and the product each case's search found."], "members": [{"member": "H₂O", "note": "Its own record lists a doubt.", "r²SCAN+rVV10": -1.3, "HSE06-D3(BJ)": -1.04, "rev-vdW-DF2": -1.14, "RPBE": -1.34, "ωB97M-V on a cluster": -1.24}, {"member": "none", "r²SCAN+rVV10": -1.3, "CCSD(T) on a cluster": -1.28, "HSE06-D3(BJ)": -1.05, "rev-vdW-DF2": -1.13, "RPBE": -1.34, "ωB97M-V on a cluster": -1.24}], "agreement": {"margin": 0.03, "all methods but RPBE and ωB97M-V on a cluster and CCSD(T) on a cluster": {"on_each_member's_sign": {"agree": 2, "disagree": 0}, "on_each_pair's_order": {"agree": 0, "disagree": 0, "too_close_to_tell": 1}}, "all methods": {"on_each_member's_sign": {"agree": 2, "disagree": 0}, "on_each_pair's_order": {"agree": 0, "disagree": 0, "too_close_to_tell": 1}}, "HSE06-D3(BJ) against r²SCAN+rVV10": {"on_each_member's_sign": {"agree": 2, "disagree": 0}, "on_each_pair's_order": {"agree": 0, "disagree": 0, "too_close_to_tell": 1}, "mean_difference": 0.255, "mean_absolute_difference_as_percent_of_the_mean_size": 19.6, "mean_absolute_difference_in_changes_between_members_as_percent_of_their_mean_size": null}, "rev-vdW-DF2 against r²SCAN+rVV10": {"on_each_member's_sign": {"agree": 2, "disagree": 0}, "on_each_pair's_order": {"agree": 0, "disagree": 0, "too_close_to_tell": 1}, "mean_difference": 0.165, "mean_absolute_difference_as_percent_of_the_mean_size": 12.7, "mean_absolute_difference_in_changes_between_members_as_percent_of_their_mean_size": null}, "RPBE against r²SCAN+rVV10": {"on_each_member's_sign": {"agree": 2, "disagree": 0}, "on_each_pair's_order": {"agree": 0, "disagree": 0, "too_close_to_tell": 1}, "mean_difference": -0.04, "mean_absolute_difference_as_percent_of_the_mean_size": 3.1, "mean_absolute_difference_in_changes_between_members_as_percent_of_their_mean_size": null}, "ωB97M-V on a cluster against r²SCAN+rVV10": {"on_each_member's_sign": {"agree": 2, "disagree": 0}, "on_each_pair's_order": {"agree": 0, "disagree": 0, "too_close_to_tell": 1}, "mean_difference": 0.06, "mean_absolute_difference_as_percent_of_the_mean_size": 4.6, "mean_absolute_difference_in_changes_between_members_as_percent_of_their_mean_size": null}}}]}